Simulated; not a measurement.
{"formula": "NaTlSrCl6", "space_group": "P-31c", "property": "refractive index and optical absorption", "method": {"name": "r²SCAN+rVV10 by independent particles, moved to HSE06's gap, without excitons, local fields, phonons or spin–orbit coupling", "program": "dft", "known_error": "In our tests on 54 crystals with direct gaps over 1.2 eV, it missed the refractive index measured below the gap by 3% on average, while Abbe numbers were about a quarter too high, and absorption near the edge was often only half the measured."}, "notes": ["If p, d or f levels of Tl form a band edge, spin–orbit coupling mixes them, which can brighten a weak or forbidden transition, though not one that parity forbids, and can shrink the spread between polarisations.", "The onsets share the error of HSE06's gap. In our tests on 150 semiconductors to which it gave 1 to 4 eV, HSE06 missed the measured gap by 0.3 eV on average, and was up to about 1 eV too narrow in ionic ones.", "The remaining notes are on the crystal's structure and ground state.", "The gap of a halide in r²SCAN+rVV10 is typically 25 to 35% too narrow, by our tests."], "structure": {"cell": {"a": 7.011, "c": 11.819}, "sites": [["Na", "2b", 0, 0, 0], ["Tl", "2c", "1/3", "2/3", 0.25], ["Sr", "2d", "2/3", "1/3", 0.25], ["Cl", "12i", 0.031, 0.3591, 0.1237]], "relaxed_in": "r²SCAN+rVV10", "starting_structure": "a calculated one from the Alexandria database"}, "values": {"refractive_index_at_long_wavelengths": 1.78, "electronic_permittivity": 3.18, "refractive_index_at_589_nm": 1.83, "refractive_index_at_589_nm_by_polarisation": {"across c": 1.83, "along c": 1.82}, "birefringence_at_long_wavelengths": 0.014, "birefringence_at_589_nm": 0.011, "abbe_number": 21, "onset_of_direct_absorption_at_1_per_μm_eV": 3.61, "onset_above_band_gap_eV": 0.03, "onset_of_direct_absorption_at_10_per_μm_eV": 4.24, "direct_absorption_at_589_nm_per_μm": 0, "efficiency_of_an_ideal_solar_cell_0.5_μm_thick_by_direct_absorption_percent": 0.8}, "ground_state": {"method": "r²SCAN+rVV10", "program": "dft", "energy_above_hull_meV_per_atom": 39, "magnetic_order": "none"}, "notes_on_the_results": {"notes": ["Every transition is moved up by 0.85 eV, which makes the least direct gap 3.58 eV, as in HSE06. That is also its band gap.", "The transition across r²SCAN+rVV10's least direct gap, at Γ, is weak: its Kane energy 2|p|²/m is 0.60 eV, as a mean over polarisations (0.00 across c and 1.8 along c). The first transition at that point whose mean Kane energy is 1 eV or more lies 0.35 eV higher.", "Some polarisation reaches 1 per μm at 3.58 eV, and at 3.81 eV all of them do, a spread of 0.23 eV. By axis, it is first reached at 3.81 eV across c and 3.58 eV along c.", "Up to 11 eV, the mean ε₂, smoothed by 0.1 eV, has peaks of 2.5 at 4.7 eV, 5.7 at 6.1 eV and 5.7 at 8.9 eV."]}, "run_times": {"this_property": ["HSE06 single point (18 atoms, 32 k-points): 25 s on 16 vCPUs (Intel Xeon).", "r²SCAN+rVV10 single point with independent-particle optics (18 atoms, 48 k-points, 174 bands, k·p interpolation between the k-points): 95 s on 4 vCPUs (Intel Xeon).", "r²SCAN+rVV10 single point with independent-particle optics (18 atoms, 48 k-points, 1 k-point for the optics, 49 empty bands): 37 s on 4 vCPUs (Intel Xeon).", "Together these used 15 vCPU-minutes."]}}